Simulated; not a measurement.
{"material": "amorphous Al₀.₅Si₀.₅O₁.₅N₀.₁₇ on 4H-SiC", "family": "amorphous insulators on GaN and silicon carbide", "design": {"channel": "4H-SiC", "host": "Al", "guest": "Si", "share": 0.5, "nitrogen": 0.1}, "what": "band alignment of amorphous Al₀.₅Si₀.₅O₁.₅N₀.₁₇ on 4H-SiC(0001)", "method": "The line-up is the mean of 10 stacks in r²SCAN, and the insulator's edges are the median of 6 vibrating cells in dielectric-dependent PBE0. All were quenched with the learned potential PET-MAD. The channel's edges are HSE06's, with spin–orbit coupling. The code is our DFT code, but for the channel's lattice and spin–orbit shift and the permittivity, which are VASP's. The interfaces are abrupt, with no interlayer. A stack has a gap if r²SCAN gives it over 0.3 eV at its one k-point. The others are averaged in, and the barriers are unsound if they are the majority. The optical permittivity is from r²SCAN in VASP.", "check_against_measurements": {"summary": "Barriers for holes were compared with 18 photoemission values from three groups, mostly of simple oxides on GaN. A change of insulator within one group's values was 0.63 eV off, against 1.03 eV for predicting no change, but among the metal oxides alone it was hardly better than predicting no change. Barriers for electrons failed the same check (1.6 eV off, no better than no change), and oxynitrides, the interface's own dipole and the other properties are unchecked.", "properties": {"barrier for holes": {"bar": "missed, with an error in a change of 0.63 eV, where 0.5 was allowed and predicting no change gives 1.03", "least_change_taken_as_resolved": "0.65 eV"}}, "failed": {"barrier for electrons": "an error in a change of 1.63 eV, against a bar of 0.50 and 1.60 for predicting no change"}}, "known_limit": "Against 12 measured cases on GaN and SiC, ten of this method's conduction edges were within about 0.8 eV, as often high as low. MgO's was about 3 eV too low, and that of an oxide of Al and Ti 1.5 eV too high. So a change in the barrier for electrons between insulators was no better than predicting none.", "caveats": ["By our own rule, a cell is partly crystallised if its cations' strongest Bragg peak is over half a perfect crystal's. Glassy ones have 0.15 to 0.4 of it, and some lie between.", "The hybrid's gaps of these glasses can miss those of real films by about 2 eV either way. Silica's is 9.9 eV against a measured 8.9 (Afanas'ev and Stesmans, 2000), and MgO's barriers on GaN are 2.3 eV for holes and 0.1 for electrons, against a measured 1.2 and 2.8 (Supardan and colleagues, 2019)."], "against_photoemission": "This very pair wasn't compared. In the check's Al₂O₃ on 4H-SiC, the insulator's conduction edge over the channel's valence edge is 0.82 eV below one group's measured value, and the barrier for holes is 0.71 eV above one group's measured value. In the check's Al₂Hf₂O₇ on 4H-SiC, the insulator's conduction edge over the channel's valence edge is 0.24 eV below one group's measured value, and the barrier for holes is 1.01 eV above one group's measured value. In the check's SiO₂ on 4H-SiC, the insulator's conduction edge over the channel's valence edge is 0.13 eV above one group's measured value, and the barrier for holes is 0.88 eV above one group's measured value. Nitrogen moves the valence edge, and this design may miss by another amount.", "percent_of_stacks_with_a_gap": 100.0, "channel_gap_ev": 3.137, "values": {"electron_barrier_ev": 1.716, "hole_barrier_ev": 2.636, "insulator_gap_ev": 7.489, "density_g_cm3": 2.473, "optical_permittivity": 2.427}, "standard_errors_of_sampling": {"electron_barrier_ev": 0.163, "hole_barrier_ev": 0.169, "insulator_gap_ev": 0.104, "density_g_cm3": 0.031, "optical_permittivity": 0.026}, "partly_crystallised_but_counted_with_the_rest": {"stacks": "0 of 10", "cells_of_the_glass": "0 of 6"}, "definitions": "The barrier for holes is the channel's valence edge less the insulator's, and that for electrons is the insulator's conduction edge less the channel's. By our own rule, the glass's valence edge passes over one filled level for every 20 anions, which in oxides usually puts it 0.2 to 0.7 eV under the highest, and with nitrogen can put it further. Its conduction edge passes over up to as many empty levels that are spread over fewer than ten atoms.", "run_times": ["r²SCAN and HSE06 on the channel's crystal in our DFT code (8 atoms): 8 s on 16 vCPUs (Intel Xeon).", "melt, quench and vibrations of the glass with PET-MAD, 6 runs (123 atoms): 2,632 to 2,763 s each on 4 vCPUs (AMD EPYC).", "r²SCAN relaxation of the glass in our DFT code, 6 runs (123 atoms): 181 to 323 s each on 16 vCPUs (AMD EPYC, Intel Xeon).", "levels of the glass in our DFT code, once with HSE06 and twice with dielectric-dependent PBE0, 6 runs (123 atoms): 155 to 327 s each on 16 vCPUs (AMD EPYC).", "melt and quench of the insulator on the channel with PET-MAD, 10 runs (292 atoms): 1,118 to 3,068 s each on 16 vCPUs (AMD EPYC).", "r²SCAN relaxation of the stack in our DFT code, 10 runs (388 atoms): 164 to 486 s each on 16 vCPUs (AMD EPYC, Intel Xeon)."]}